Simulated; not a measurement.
{"formula": "NbNiRuZn", "space_group": "F-43m", "property": "magnetic ground state among collinear orders", "method": {"name": "r²SCAN", "program": "dft", "known_error": "On metals of V to Ni other than oxides and halides in our tests, it told rightly whether a magnet has a net moment or is an antiferromagnet in 82 of 96, made strong magnets' net moments 14% too large on average, and gave moments to 13 of 22 that have no magnetic order. Its competing phases and elements may have used any of our builds. Put on one zero, their energies agreed within 0.13 meV per atom in nine of ten, but about one magnetic run in fifty ended in another state."}, "notes": ["The moments are spins alone, and a site's is that within a sphere whose radius is about 0.4 of its atom's shortest bond.", "The polarisation is averaged over about 0.1 eV.", "Moments that are too large can reverse the polarisation's sign, as they do in iron.", "In our tests r²SCAN made most magnetic metals' net moments too large, a few by over half. A weak moment can be several times too large, and even a large one may not be real."], "caution": "Some of these results are doubtful; see the notes after them.", "values": {"magnetic_order": "ferromagnetic", "kind_of_order_is_decided_in_this_method": true, "net_moment_μB_per_formula_unit": 0.71, "magnetisation_T": 0.15, "site_moments_μB": {"Nb": 0.1, "Ni": 0.45, "Ru": 0.15}, "spin_polarisation_at_fermi_level_percent": 12, "list_of_orders": [{"order": "parallel spins", "energy_meV_per_magnetic_atom": 0}, {"order": "no moments", "energy_meV_per_magnetic_atom": 5.1}]}, "structure": {"cell": {"a": 6.057}, "sites": [["Nb", "4a", 0, 0, 0], ["Ni", "4c", 0.25, 0.25, 0.25], ["Ru", "4d", 0.75, 0.75, 0.75], ["Zn", "4b", 0.5, 0.5, 0.5]], "relaxed_in": "r²SCAN", "starting_structure": "a calculated one from the Open Quantum Materials Database"}, "ground_state": {"method": "r²SCAN", "program": "dft", "energy_above_hull_meV_per_atom": 72}, "notes_on_the_results": {"notes": ["By their coarse meshes of k-points, the list's energies can be several meV off.", "DFT often gives a metal weak moments that the real one lacks, so this one's may not be real.", "This is the lowest state found from five collinear starts. The list's distances and energies, per Ni, are from rougher runs with fewer k-points, on the structure relaxed from parallel spins. With the two compared states relaxed and with the full k-points, the best other state lies 8.2 meV per Ni higher."]}}